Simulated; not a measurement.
{"formula": "LiRhO2", "space_group": "R-3m", "property": "relaxed structure and formation energy", "method": {"name": "r²SCAN", "program": "dft", "known_error": "On oxides and halides in our tests, it missed measured formation enthalpies by 0.07 eV per atom and volumes by 1% on average. Its competing phases and elements may have used one too. Put on one zero, their energies agreed within 0.13 meV per atom in nine of ten, but about one magnetic run in fifty ended in another state."}, "notes": ["A learned potential took the relaxation's first steps, and DFT finished it. No distortion of lower symmetry was looked for, except any that an order of spins or orbitals brings, so the crystal may be unstable against one.", "The hull is built from a list of measured and predicted phases of these elements, in the same method. Most of those were relaxed by a learned potential and then loosely by DFT, which in a few left the potential's cell as it was.", "In our tests the cohesive energies of 22 transition metals missed by 0.4 eV per atom on average, and a compound carries its elements' errors in proportion.", "The formation energy is relative to bcc Li, fcc Rh and O₂ molecules.", "In our tests on compounds of Rh, Ir, Pd, Pt or Au with oxygen or a halogen, the gap in r²SCAN was typically 30 to 50% narrower than HSE06's, which may itself be too wide."], "values": {"formation_energy_eV_per_atom": -1.425, "energy_above_hull_meV_per_atom": 0, "cohesive_energy_eV_per_atom": 4.6, "band_gap_eV": 1.85, "gap_is_direct": false, "least_direct_gap_eV": 1.87, "density_g_per_cm3": 6.27, "volume_Å3_per_atom": 9.4, "magnetic_order": "none", "dimensions_of_bonding": 3, "is_polar": false, "nearest_neighbours_Å": {"Rh–O": 2.06, "Li–O": 2.16}, "neighbours": {"Li": "6 O at 2.16 Å [LiO₆ octahedron]", "Rh": "6 O at 2.06 Å [RhO₆ octahedron, angles 85 to 95°]", "O": "3 Rh at 2.06 Å and 3 Li at 2.16 Å"}, "shortest_distances_of_other_pairs_Å": {"Li–Rh": 2.93, "Li–Li": 3.04, "Rh–Rh": 3.04}, "lowest_mixture_of_other_formulas": [{"formula": "Li9Rh7O16", "space_group": "P-1", "share_of_atoms": 0.8, "formation_energy_eV_per_atom": -1.492, "structure_is_by_analogy": true}, {"formula": "LiRh2O4", "space_group": "P2_1/c", "share_of_atoms": 0.175, "formation_energy_eV_per_atom": -1.236, "structure_is_by_analogy": true}, {"formula": "Rh", "share_of_atoms": 0.025}], "energy_above_that_mixture_meV_per_atom": -15}, "structure": {"cell": {"a": 3.04, "c": 14.09}, "sites": [["Li", "3a", 0, 0, 0], ["Rh", "3b", 0, 0, 0.5], ["O", "6c", 0, 0, 0.2434]], "relaxed_in": "r²SCAN", "before_relaxation": {"source": "a calculated one from the Materials Project", "space_group": "R-3m", "cell": {"a": 3.04, "c": 14.042}, "sites": [["Li", "3a", 0, 0, 0], ["Rh", "3b", 0, 0, 0.5], ["O", "6c", 0, 0, 0.2439]]}}, "measured": ["Measured at an unlisted temperature: a = 3.020 Å and c = 14.300 Å (Bertaut and Dulac, Journal of Physics and Chemistry of Solids, 1961; COD 1008161). The relaxed volume is 0.2% smaller. Only the cell is compared, since that entry's coordinates are uncertain."], "notes_on_the_results": {"notes": ["Through its 6 O, Li shares edges with 6 Li and 6 Rh, and corners with 6 Rh. Through its 6 O, Rh shares edges with 6 Li and 6 Rh, and corners with 6 Li.", "Another structure of this formula, one from the Materials Project in space group Fd-3m, lies 8 meV per atom above the crystal.", "The relaxed crystal is itself among the listed phases, one from the Materials Project, and the Materials Project or the COD lists a sample in its space group.", "No moments survive from a start with parallel spins.", "The band gap is indirect, from a point near k = (0.22, 0, 1.01) to a point near k = (0.28, 0, 1.1). At their nearest, the two edges' k-points lie 0.14 Å⁻¹ apart. The least direct gap lies at a point near k = (0.26, 0, 1.05). Here k is in the reciprocal axes of the conventional cell."]}, "run_times": {"relaxation_and_ground_state": ["r²SCAN single point, 2 runs (4 atoms): 5 s (256 k-points, spin-polarised) and 5 s (1,323 k-points) on 4 vCPUs (AMD EPYC).", "r²SCAN relaxation (4 atoms, 256 k-points, 6 steps): 5 s on 4 vCPUs (AMD EPYC).", "r²SCAN single point with band energies, 3 runs (4 atoms, 256 k-points): from 4 s (bands at 22 k-points) to 5 s (bands at 37 k-points) on 4 vCPUs (AMD EPYC), summing to 14 s.", "Together these used 1.9 vCPU-minutes."]}}